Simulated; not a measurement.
{"material": "amorphous SiO₂/largely crystalline HfO₂ with an oxide layer of 50% Pa and 50% Ti, at 3.6×10¹⁴ cations/cm²", "family": "thinner and thicker dipole layers between amorphous silica and largely crystalline hafnia", "design": {"dopant": "Pa", "codopant": "Ti", "share": 50, "cations": 4}, "added_cations_1e14_per_cm2": {"Pa": 1.81, "Ti": 1.81}, "method": "Learned potentials made this structure. NEP89 quenched the two films, and PET-MAD relaxed them, and then, with every mass set to 25 u, melted the middle of the stack at 5000 K, held it at 3200 K for 4.5 ps, cooled it to 1400 K in 9 ps and then to 100 K, and relaxed it. r²SCAN at 500 eV (PAW, Γ point, dipole correction) then relaxed it for up to 12 steps, towards 0.12 eV/Å. Atoms tagged 0 stayed where the potentials put them, and those tagged 2 moved as one body. The undoped stacks' and crystalline oxides' values were calculated beforehand in the DFT code, with the same PAW files. A threshold shift is the vacuum step of a blank, which is the same stack with a layer of HfO₂, less this stack's. The blank's layer has as many cations as this one. What HSE06 adds to the blank is taken from a blank with eight. No cell was tested for whether bonds still join the silica to the hafnia.", "check_against_measurements": "At this dose the method failed its check. With La, Al and Y, mean shifts from the blank were 0.165 V off, where predicting no shift gives 0.166, though the three came out in the measured order. From the stack with no layer, which wasn't the check's zero, they were 0.05 V off. The measured values were interpolated or scaled from other doses, and the other elements and quantities are unchecked at this one. No measured shift was compared for Pa. Measured with Ti alone, in other stacks: about +0.25 V for 1 nm of its oxide (Maeng et al., Applied Physics Letters 96, 082905, 2010).", "limits": "There is no silicon channel, gate metal or fixed charge, and the layer was put at the interface by hand. The potentials have no explicit long-range electrostatics. PET-MAD's energies favour large dipoles more than r²SCAN's do, so it probably exaggerates differences between layers. The slab's free faces can set its gap. The melt's height is fixed by an assumed volume for each oxide, which the added thickness mostly repeats.", "note": "This is one small glass. Its step scatters from glass to glass by 0.6 to 1.2 V, depending on the layer, so only the mean of many is a prediction. A state's shares are as the DFT code divides it among the atoms, and another division would give other shares.", "zero_of_the_shifts": "The blank only adds HfO₂ to HfO₂, which should shift nothing, yet its vacuum step lies 0.21 ± 0.05 V from that of the stack with no layer, for an unknown cause. So the zero of these shifts is unsure by about that much, and those from the blank were mostly more negative than the measured ones. This layer's mean shift is negative from the blank and positive from the stack with no layer, so the calculation doesn't show which way it moves a threshold.", "threshold_shift_of_all_cells_V": {"mean": -0.113, "standard_error": 0.058, "cells": 128, "mean_from_the_stack_with_no_layer": 0.1}, "r2SCAN": {"vacuum_step_hafnia_less_silica_eV": -1.24, "slab_gap_eV": 2.727, "highest_filled_state_shares": {"O": 0.95, "Si": 0.0, "Hf": 0.05, "Pa": 0.0, "Ti": 0.0}, "lowest_empty_state_shares": {"O": 0.1, "Si": 0.0, "Hf": 0.01, "Pa": 0.89, "Ti": 0.0}, "threshold_shift_V": 0.562, "largest_force_left_eV_per_angstrom": 0.09, "dopants": {"Pa": {"effective_coordination_number": 4.95, "oxygen_bond_angstrom": 2.152, "share_of_its_oxygens_on_Si": 0.44, "share_of_its_oxygens_on_Hf": 0.56}, "Ti": {"effective_coordination_number": 3.79, "oxygen_bond_angstrom": 1.826, "share_of_its_oxygens_on_Si": 0.25, "share_of_its_oxygens_on_Hf": 0.88}}, "Si_O_Si_bridges": 43, "oxygens_on_one_Si": 10, "O_O_bonds": 0}, "structure_from_the_learned_potentials": {"cell_angstrom": [10.5, 10.5, 28.0], "elements": "O Si O Si O O O O O O Si O Si O O O O Si O Si O O O Si O O Si O O O O Si Si Si O O Si O Si O O O O O O O Si Si Si O Si O Si Si O Si O O O O Si O Si Si O O O O O O Si O O Hf O O O O O O O Hf O O Hf O O Hf Hf Hf Hf O O O O O Hf O O O O O Hf O Hf Hf Hf O Hf O Hf Hf O O O Hf O Hf Hf O O O O Hf O O O O O O Hf O O Hf O O Hf O O Hf Hf O O O Pa O O Ti Ti Pa O O O O O O O", "tags": "1000110001011011010110111001100111110001110011100010011110000100000001001121121222111222111222112121122121211221121121122122122221122211211222111111111111111", "positions_angstrom": [[0.045, 4.658, 12.378], [8.499, 0.38, 6.481], [6.005, 5.307, 8.074], [9.253, 5.872, 7.016], [2.646, 3.759, 12.045], [6.841, 3.84, 10.111], [2.183, 1.842, 8.262], [8.112, 10.235, 7.924], [0.698, 2.908, 6.342], [6.53, 9.028, 9.566], [9.8, 2.844, 7.189], [8.926, 8.376, 10.47], [0.966, 1.906, 9.364], [5.594, 0.103, 7.455], [3.061, 6.096, 11.123], [0.477, 2.145, 12.522], [1.512, 9.627, 7.931], [6.364, 0.857, 11.313], [10.091, 1.973, 8.525], [9.537, 7.017, 9.836], [4.274, 4.107, 9.747], [7.318, 10.379, 5.469], [6.474, 1.098, 9.7], [6.843, 4.981, 15.423], [6.544, 2.243, 12.124], [7.854, 5.862, 6.184], [1.434, 7.113, 6.167], [6.776, 7.903, 12.05], [2.706, 8.346, 9.922], [1.994, 0.681, 5.902], [9.397, 4.352, 7.555], [0.699, 0.61, 12.026], [9.094, 5.418, 12.201], [1.05, 3.491, 11.827], [10.284, 5.569, 16.959], [5.503, 2.503, 17.628], [5.011, 2.874, 6.266], [5.503, 6.865, 5.966], [4.252, 7.87, 5.974], [7.567, 10.309, 11.647], [1.534, 7.913, 12.408], [0.983, 3.298, 10.211], [9.069, 6.907, 8.28], [4.816, 9.271, 5.258], [0.844, 0.667, 10.399], [8.843, 5.814, 10.664], [3.77, 4.638, 11.224], [2.5, 8.381, 8.322], [2.096, 2.129, 6.658], [8.59, 2.023, 6.459], [1.975, 7.314, 10.979], [5.71, 4.23, 5.685], [5.738, 3.947, 8.95], [7.442, 8.85, 10.914], [4.137, 0.314, 16.111], [6.578, 3.816, 11.725], [5.174, 4.578, 12.078], [1.685, 7.072, 7.786], [0.053, 6.23, 6.048], [9.991, 10.393, 6.175], [1.025, 9.971, 6.401], [6.388, 6.185, 14.447], [6.66, 10.376, 8.637], [6.28, 5.552, 6.472], [3.852, 8.416, 7.441], [5.303, 1.534, 5.384], [3.381, 3.003, 6.232], [5.571, 2.79, 7.811], [1.128, 8.597, 5.572], [0.756, 3.982, 15.269], [5.718, 0.02, 5.832], [2.946, 6.941, 5.481], [10.024, 8.173, 17.1], [1.468, 4.268, 17.192], [6.519, 9.178, 20.922], [4.738, 5.119, 18.955], [8.321, 2.547, 18.609], [6.517, 3.931, 20.923], [8.284, 5.445, 19.126], [8.27, 3.605, 22.734], [8.269, 8.856, 22.735], [4.767, 5.045, 21.217], [0.602, 6.888, 10.193], [3.312, 3.576, 16.774], [6.584, 6.546, 18.655], [10.018, 9.179, 20.919], [1.276, 1.162, 22.682], [8.268, 10.294, 21.209], [10.477, 8.377, 13.736], [9.98, 1.436, 18.634], [9.914, 6.689, 18.596], [10.021, 1.204, 20.728], [4.77, 1.162, 22.681], [3.015, 3.932, 20.924], [1.203, 7.895, 18.838], [1.071, 0.043, 19.026], [4.77, 10.292, 21.21], [5.083, 10.498, 19.035], [1.266, 3.602, 22.742], [8.398, 4.691, 15.27], [2.983, 8.63, 17.14], [6.518, 6.455, 20.732], [3.018, 7.708, 22.313], [4.858, 7.728, 18.64], [3.018, 2.456, 22.309], [5.579, 1.6, 15.591], [10.019, 2.458, 22.31], [0.926, 6.681, 14.708], [2.62, 7.539, 15.347], [1.264, 8.856, 22.736], [1.268, 5.043, 21.216], [1.026, 9.437, 17.404], [8.265, 10.424, 19.014], [3.021, 1.209, 20.722], [6.8, 0.399, 16.863], [2.932, 6.908, 18.672], [4.764, 3.603, 22.737], [8.327, 9.345, 17.03], [4.906, 9.46, 17.418], [10.021, 3.928, 20.923], [8.261, 1.166, 22.679], [6.416, 8.422, 16.433], [1.274, 6.415, 22.686], [1.267, 10.295, 21.208], [8.65, 8.8, 14.9], [3.023, 6.458, 20.729], [3.017, 9.183, 20.927], [10.018, 6.454, 20.732], [8.27, 6.414, 22.687], [6.094, 10.395, 14.303], [6.781, 1.378, 18.712], [6.516, 1.205, 20.723], [4.77, 8.852, 22.735], [6.519, 7.706, 22.314], [1.388, 5.358, 19.013], [2.834, 6.106, 16.797], [10.019, 7.711, 22.311], [0.771, 2.738, 18.067], [6.35, 5.49, 16.932], [6.516, 2.457, 22.307], [8.27, 5.044, 21.214], [4.768, 6.412, 22.691], [9.255, 6.627, 13.295], [4.962, 0.152, 11.696], [3.915, 10.447, 13.552], [5.874, 3.671, 15.409], [4.206, 8.216, 14.312], [4.858, 4.149, 17.323], [10.154, 5.302, 15.106], [6.622, 8.245, 14.171], [1.364, 9.14, 15.165], [2.165, 0.215, 12.586], [10.21, 10.037, 12.677], [8.062, 7.859, 18.448], [4.329, 1.859, 14.04], [7.817, 4.468, 12.527], [9.913, 0.226, 16.958]]}, "structure_after_r2SCAN": {"cell_angstrom": [10.5, 10.5, 28.0], "elements": "O Si O Si O O O O O O Si O Si O O O O Si O Si O O O Si O O Si O O O O Si Si Si O O Si O Si O O O O O O O Si Si Si O Si O Si Si O Si O O O O Si O Si Si O O O O O O Si O O Hf O O O O O O O Hf O O Hf O O Hf Hf Hf Hf O O O O O Hf O O O O O Hf O Hf Hf Hf O Hf O Hf Hf O O O Hf O Hf Hf O O O O Hf O O O O O O Hf O O Hf O O Hf O O Hf Hf O O O Pa O O Ti Ti Pa O O O O O O O", "tags": "1000110001011011010110111001100111110001110011100010011110000100000001001121121222111222111222112121122121211221121121122122122221122211211222111111111111111", "positions_angstrom": [[0.187, 4.571, 12.5], [8.499, 0.38, 6.481], [6.005, 5.307, 8.074], [9.253, 5.872, 7.016], [2.754, 3.737, 12.06], [6.891, 3.844, 10.07], [2.183, 1.842, 8.262], [8.112, 10.235, 7.924], [0.698, 2.908, 6.342], [6.611, 9.014, 9.56], [9.8, 2.844, 7.189], [9.089, 8.347, 10.402], [0.975, 1.881, 9.371], [5.594, 0.103, 7.455], [3.229, 6.052, 11.067], [0.673, 2.047, 12.572], [1.512, 9.627, 7.931], [6.524, 0.821, 11.311], [10.091, 1.973, 8.525], [9.67, 6.968, 9.806], [4.308, 4.03, 9.761], [7.318, 10.379, 5.469], [6.448, 1.085, 9.702], [7.468, 4.649, 15.262], [6.73, 2.217, 12.098], [7.854, 5.862, 6.184], [1.434, 7.113, 6.167], [7.014, 7.889, 11.997], [2.814, 8.332, 9.89], [1.994, 0.681, 5.902], [9.397, 4.352, 7.555], [0.985, 0.528, 12.051], [9.27, 5.395, 12.186], [1.173, 3.407, 11.863], [10.977, 5.159, 16.821], [6.189, 2.108, 17.52], [5.011, 2.874, 6.266], [5.503, 6.865, 5.966], [4.252, 7.87, 5.974], [7.808, 10.335, 11.506], [1.85, 7.861, 12.359], [1.007, 3.257, 10.256], [9.069, 6.907, 8.28], [4.816, 9.271, 5.258], [0.958, 0.635, 10.414], [9.059, 5.712, 10.621], [3.884, 4.583, 11.234], [2.5, 8.381, 8.322], [2.096, 2.129, 6.658], [8.59, 2.023, 6.459], [2.144, 7.253, 10.914], [5.71, 4.23, 5.685], [5.738, 3.947, 8.95], [7.619, 8.852, 10.84], [4.705, -0.042, 16.089], [6.711, 3.787, 11.689], [5.292, 4.515, 12.077], [1.685, 7.072, 7.786], [0.053, 6.23, 6.048], [9.991, 10.393, 6.175], [1.025, 9.971, 6.401], [6.879, 5.902, 14.419], [6.66, 10.376, 8.637], [6.28, 5.552, 6.472], [3.852, 8.416, 7.441], [5.303, 1.534, 5.384], [3.381, 3.003, 6.232], [5.571, 2.79, 7.811], [1.128, 8.597, 5.572], [1.497, 3.64, 15.084], [5.718, 0.02, 5.832], [2.946, 6.941, 5.481], [10.715, 7.792, 16.943], [2.185, 3.877, 17.03], [7.26, 8.78, 20.786], [5.463, 4.733, 18.826], [9.039, 2.161, 18.445], [7.257, 3.533, 20.787], [9.001, 5.066, 18.985], [9.01, 3.207, 22.598], [9.009, 8.458, 22.599], [5.507, 4.647, 21.081], [0.743, 6.843, 10.182], [4.048, 3.224, 16.63], [7.294, 6.173, 18.529], [10.758, 8.781, 20.783], [2.016, 0.765, 22.546], [9.008, 9.896, 21.073], [10.904, 8.227, 13.757], [10.703, 1.069, 18.508], [10.608, 6.299, 18.45], [10.761, 0.806, 20.592], [5.51, 0.765, 22.545], [3.756, 3.534, 20.788], [1.89, 7.493, 18.717], [1.793, -0.336, 18.911], [5.51, 9.895, 21.074], [5.81, 10.089, 18.914], [2.007, 3.205, 22.606], [9.033, 4.444, 15.016], [3.643, 8.209, 17.008], [7.259, 6.057, 20.596], [3.758, 7.311, 22.178], [5.538, 7.329, 18.523], [3.758, 2.058, 22.173], [6.163, 1.219, 15.5], [10.759, 2.06, 22.174], [1.398, 6.42, 14.535], [3.183, 7.165, 15.205], [2.004, 8.458, 22.6], [2.009, 4.645, 21.08], [1.72, 9.059, 17.312], [8.98, 10.051, 18.886], [3.761, 0.811, 20.586], [7.45, 0.023, 16.732], [3.616, 6.504, 18.534], [5.504, 3.205, 22.602], [9.006, 9.001, 16.953], [5.551, 9.061, 17.316], [10.762, 3.53, 20.787], [9.002, 0.768, 22.543], [7.056, 8.03, 16.358], [2.015, 6.017, 22.55], [2.007, 9.897, 21.072], [9.155, 8.648, 14.881], [3.763, 6.061, 20.593], [3.757, 8.785, 20.791], [10.758, 6.057, 20.596], [9.01, 6.017, 22.551], [6.505, 10.052, 14.211], [7.498, 0.999, 18.584], [7.257, 0.807, 20.587], [5.51, 8.454, 22.599], [7.26, 7.309, 22.178], [2.139, 4.939, 18.859], [3.452, 5.736, 16.616], [10.759, 7.313, 22.175], [1.515, 2.316, 17.867], [7.08, 5.082, 16.82], [7.257, 2.06, 22.171], [9.01, 4.647, 21.078], [5.509, 6.014, 22.555], [9.462, 6.713, 13.131], [5.205, 0.033, 11.814], [4.167, 10.201, 13.618], [6.586, 3.282, 15.254], [4.724, 7.936, 14.22], [5.589, 3.765, 17.223], [10.838, 4.913, 14.966], [7.156, 7.971, 14.121], [2.038, 8.87, 15.05], [2.5, 0.231, 12.546], [10.567, 9.908, 12.742], [8.775, 7.471, 18.329], [4.745, 1.535, 14.107], [7.969, 4.452, 12.464], [10.618, -0.151, 16.855]]}, "run_times": ["melt and quench of 2 cells with the learned potential PET-MAD, 64 runs (157 atoms): 2,881 to 5,072 s each on 4 vCPUs (AMD EPYC, Intel Xeon).", "r²SCAN relaxation, 128 runs (157 atoms): 194 to 1,286 s each on 16 vCPUs (AMD EPYC, Intel Xeon).", "HSE06 single point, 4 runs (157 atoms): 409 to 692 s each on 16 vCPUs (AMD EPYC)."]}